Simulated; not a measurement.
{"formula": "KNa2Sb", "space_group": "Fm-3m", "property": "band gap under pressure", "method": {"name": "r²SCAN+rVV10, from cells of slightly less and more volume with the shape and atoms relaxed, at 0 K", "program": "dft", "known_error": "In our tests of r²SCAN on nine mostly stiff crystals without moments, the gap's dE/d ln V was on average 1.0 eV from the measured one and its dE/dP 7 meV per GPa, though a soft crystal's error per GPa can be many times that."}, "notes": ["The slopes leave out spin–orbit coupling, which can change them.", "The remaining notes are on the crystal's structure and ground state.", "The gap in r²SCAN+rVV10 is typically 20 to 30% too narrow, by our tests.", "With spin–orbit coupling a gap in r²SCAN+rVV10 is usually too narrow, so it needn't be nearer the real one than the gap without."], "values": {"gap_slope_with_pressure_meV_per_GPa": 207, "gap_slope_with_log_volume_eV": -4.61, "least_direct_gap_slope_with_log_volume_eV": -4.61, "hydrostatic_bulk_modulus_GPa": 22.3}, "structure": {"cell": {"a": 7.669}, "sites": [["K", "4a", 0, 0, 0], ["Na", "8c", 0.25, 0.25, 0.25], ["Sb", "4b", 0.5, 0.5, 0.5]], "relaxed_in": "r²SCAN+rVV10", "starting_structure": "a calculated one from the Materials Project"}, "ground_state": {"method": "r²SCAN+rVV10", "program": "dft", "energy_above_hull_meV_per_atom": 0, "band_gap_eV": 1.49, "band_gap_with_spin_orbit_eV": 1.32, "magnetic_order": "none"}, "notes_on_the_results": {"notes": ["With 2% less and more volume (steps of 0.02 in ln V), and the shape and atoms relaxed, the pressure changes by +0.46 and −0.43 GPa, which is a bulk modulus of 22.3 GPa.", "The r²SCAN+rVV10 gap changes by +94 meV when squeezed and by −91 meV when stretched, so dE/d ln V is −4.61 eV and dE/dP is 206.7 meV per GPa.", "The gap stays direct, so the least direct gap has nearly the same slope."]}, "run_times": {"this_property": ["r²SCAN+rVV10 relaxation in a fixed cell, 3 runs (4 atoms, 7×7×7 k-mesh, 1 step): 5 to 6 s each on 4 vCPUs (AMD EPYC), summing to 16 s.", "r²SCAN+rVV10 single point with band energies, 3 runs (4 atoms, 5×5×5 k-mesh, bands at 20 k-points): 5 to 6 s each on 4 vCPUs (AMD EPYC), summing to 17 s.", "Together these used 2.2 vCPU-minutes."]}}